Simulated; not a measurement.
{"formula": "Fr2TlCeF6", "space_group": "Fm-3m", "property": "magnetic ground state among collinear orders", "method": {"name": "r²SCAN+U (U = 1 eV on Ce)", "program": "dft", "known_error": "On oxides and halides of Ce and uranium we have tested it on only two measured magnets, which are too few to give its error."}, "notes": ["The moments are spins alone, and a site's is that within a sphere whose radius is about 0.4 of its atom's shortest bond.", "The values with spin–orbit coupling rest on a further run, with no atom moved and the spins started along c. All the others leave it out. A small change in Ce's spin doesn't show that the coupling matters little.", "Nearly all the compounds of Fr from which the hull is built are copies of like elements' compounds, so a missing competing phase is likelier than usual.", "In our tests on UO₂, CeO₂ and CeF₃, the gap in r²SCAN+U was about 1 to 3 eV too narrow (against the measured gaps in Chen and Kaltsoyannis, J. Phys. Chem. C 126, 11426, 2022; Lukens et al., Chemical Science, 2023; and Itoh et al., Journal of Luminescence, 2009).", "With spin–orbit coupling a gap in r²SCAN+U is usually too narrow, so it needn't be nearer the real one than the gap without."], "caution": "Some of these results are doubtful; see the notes after them.", "structure": {"cell": {"a": 9.914}, "sites": [["Fr", "8c", 0.25, 0.25, 0.25], ["Tl", "4a", 0, 0, 0], ["Ce", "4b", 0.5, 0.5, 0.5], ["F", "24e", 0.2692, 0, 0]], "relaxed_in": "r²SCAN+U (U = 1 eV on Ce)", "starting_structure": "a guess, made by putting other elements into another crystal's structure, with its cell estimated from like compounds, by learned potentials and a fit to DFT's volumes"}, "values": {"magnetic_order": "ferromagnetic", "kind_of_order_is_decided_in_this_method": false, "net_moment_μB_per_formula_unit": 1.0, "magnetisation_T": 0.048, "site_moments_μB": {"Ce": 0.93}, "with_spin_orbit": {"sizes_of_spin_moments_μB": {"Ce": 0.92}, "net_spin_moment_μB_per_formula_unit": 0.99}, "without_it_on_the_same_k_points": {"sizes_of_spin_moments_μB": {"Ce": 0.93}, "net_spin_moment_μB_per_formula_unit": 1.0}, "list_of_orders": [{"order": "spins opposed in 2/3 of the Ce–Ce pairs at 7.01 Å", "energy_meV_per_magnetic_atom": -0.1}, {"order": "parallel spins", "energy_meV_per_magnetic_atom": 0}, {"order": "spins opposed in half of the Ce–Ce pairs at 7.01 Å", "energy_meV_per_magnetic_atom": 0.0}, {"order": "no moments", "energy_meV_per_magnetic_atom": 963}]}, "ground_state": {"method": "r²SCAN+U", "program": "dft", "energy_above_hull_meV_per_atom": 17}, "notes_on_the_results": {"notes": ["By their coarse meshes of k-points, the list's energies can be several meV off.", "The magnetic order is undecided, since the lowest states are too close to rank with confidence. One of them has opposed spins and no net moment, and the values are for another. The spins lie 7.0 Å or more apart and hardly couple, so they would be paramagnetic at all but the lowest temperatures.", "This is the lowest state found from four collinear starts. The list's distances and energies, per Ce, are from rougher runs with fewer k-points, on the structure relaxed from parallel spins. With the two compared states relaxed and with the full k-points, none of them lies lower. In the list, the state at +963 is a metal.", "The electrons with a U may settle in several states, and this is the lowest that a search found in this cell. The moment on Ce is the spin alone, without the orbital moment, which opposes the spin and is usually larger. A run that starts from free atoms' orbitals, with high parallel spins, ends instead in a metal. That lies 84 meV per atom above the lowest state that a search of the orbitals finds, with both on a starting guess that a learned potential had relaxed and DFT hadn't."]}}